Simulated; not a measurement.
{"formula": "MgP4O11", "space_group": "P2_1/c", "property": "spin–orbit splittings at the band edges", "method": {"name": "r²SCAN with spin–orbit coupling", "program": "dft", "known_error": "In our tests on 11 semiconductors with no atom heavier than tellurium, r²SCAN's split-off energies were typically 5% under the measured ones (in Carrier and Wei, arXiv:cond-mat/0403409), while its gaps are usually too narrow, and its spin splittings have had only one test against measurement (Sakano et al., arXiv:1205.3005)."}, "notes": ["The bands, and so the gap, were made self-consistent with spin–orbit coupling, with no atom moved.", "The crystal has an inversion, which with time reversal keeps every level twofold, so no band's spins are split.", "Coordinates of k are in the reciprocal axes of the conventional cell.", "The remaining notes are on the crystal's structure and ground state.", "The gap in r²SCAN is typically 20 to 30% too narrow, by our tests."], "structure": {"cell": {"a": 5.367, "b": 22.275, "c": 7.466, "beta": 110.93}, "sites": [["Mg", "4e", 0.0012, 0.114, 0.1343], ["P", "4e", 0.306, 0.5712, 0.8062], ["P", "4e", 0.3296, 0.1788, 0.5565], ["P", "4e", 0.3962, 0.5358, 0.2013], ["P", "4e", 0.4018, 0.1947, 0.9704], ["O", "4e", 0.0749, 0.5741, 0.6291], ["O", "4e", 0.095, 0.1559, 0.4023], ["O", "4e", 0.1946, 0.1811, 0.0504], ["O", "4e", 0.2101, 0.5467, 0.3011], ["O", "4e", 0.2281, 0.5448, 0.9723], ["O", "4e", 0.2599, 0.1941, 0.737], ["O", "4e", 0.344, 0.6624, 0.4775], ["O", "4e", 0.3442, 0.066, 0.2529], ["O", "4e", 0.4211, 0.6357, 0.8775], ["O", "4e", 0.4425, 0.0367, 0.7013], ["O", "4e", 0.4714, 0.2343, 0.5058]], "relaxed_in": "r²SCAN", "starting_structure": "a measured one from the Crystallography Open Database"}, "values": {"r²SCAN_gap_without_the_coupling_eV": 6.12, "r²SCAN_gap_with_the_coupling_eV": 6.11, "valence_top_at": "near k = (0, 0, 0.42)", "conduction_bottom_at": "Γ", "valence_spin_splitting_meV": 0, "valence_spin_splitting_coefficient_α_eV_Å": 0, "conduction_spin_splitting_meV": 0, "conduction_spin_splitting_coefficient_α_eV_Å": 0}, "ground_state": {"method": "r²SCAN", "program": "dft", "energy_above_hull_meV_per_atom": 0, "magnetic_order": "none"}, "notes_on_the_results": {"notes": ["Without the coupling, neither edge is a threefold level that lies clear of the other bands, so no split-off energy is given."]}, "run_times": {"this_property": ["r²SCAN+SOC single point with band energies (64 atoms, 15 k-points, with a search for the band edges over many further k-points): 72 s on 16 vCPUs (AMD EPYC)."]}}